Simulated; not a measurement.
{"material": "amorphous SiO₂/largely crystalline HfO₂ with an oxide layer of 50% Ba and 50% V", "family": "dipole layers between amorphous silica and largely crystalline hafnia", "design": {"dopant": "Ba", "codopant": "V", "share": 50}, "added_cations_1e14_per_cm2": {"Ba": 3.63, "V": 3.63}, "method": "Learned potentials made this structure. NEP89 quenched the two films, and PET-MAD relaxed them, and then, with every mass set to 25 u, melted the middle of the stack at 5000 K, held it at 3200 K for 4.5 ps, cooled it to 1400 K in 9 ps and then to 100 K, and relaxed it. r²SCAN at 500 eV (PAW, Γ point, dipole correction) then relaxed it for up to 12 steps, towards 0.12 eV/Å. Atoms tagged 0 stayed where the potentials put them, and those tagged 2 moved as one body. The undoped stacks' and crystalline oxides' values were calculated beforehand in the DFT code, with the same PAW files. A threshold shift is the vacuum step of a blank, which is the same stack with a layer of HfO₂, less this stack's.", "check_against_measurements": "This method missed its check: for six elements, differences between mean shifts were 0.32 V off, where 0.25 was allowed and predicting no change gives 0.44. That supports a large change's direction, and not its size. The other quantities are unchecked. No measured shift was compared for Ba. No measured shift was compared for V.", "limits": "There is no silicon channel, gate metal or fixed charge, and the layer was put at the interface by hand. The potentials have no explicit long-range electrostatics. PET-MAD's energies favour large dipoles more than r²SCAN's do, so it probably exaggerates differences between layers. The slab's free faces can set its gap. The melt's height is fixed by an assumed volume for each oxide, which the added thickness mostly repeats.", "note": "This is one small glass. Its step scatters from glass to glass by 0.6 to 1.2 V, depending on the layer, so only the mean of many is a prediction. A state's shares are as the DFT code divides it among the atoms, and another division would give other shares.", "zero_of_the_shifts": "The blank only adds HfO₂ to HfO₂, which should shift nothing, yet its vacuum step lies 0.26 ± 0.05 V from that of the stack with no layer, for an unknown cause. So the zero of these shifts is unsure by about that much, and those from the blank were mostly more negative than the measured ones.", "threshold_shift_of_all_cells_V": {"mean": -0.621, "standard_error": 0.083, "cells": 127, "mean_from_the_stack_with_no_layer": -0.362}, "r2SCAN": {"vacuum_step_hafnia_less_silica_eV": -1.241, "slab_gap_eV": 1.509, "highest_filled_state_shares": {"O": 0.94, "Si": 0.04, "Hf": 0.0, "Ba": 0.03, "V": 0.0}, "lowest_empty_state_shares": {"O": 0.23, "Si": 0.0, "Hf": 0.03, "Ba": 0.0, "V": 0.73}, "threshold_shift_V": 0.07, "largest_force_left_eV_per_angstrom": 0.317, "dopants": {"Ba": {"effective_coordination_number": 5.21, "oxygen_bond_angstrom": 2.711, "share_of_its_oxygens_on_Si": 0.53, "share_of_its_oxygens_on_Hf": 0.42}, "V": {"effective_coordination_number": 3.92, "oxygen_bond_angstrom": 1.726, "share_of_its_oxygens_on_Si": 0.18, "share_of_its_oxygens_on_Hf": 0.53}}, "Si_O_Si_bridges": 43, "oxygens_on_one_Si": 10, "O_O_bonds": 0}, "structure_from_the_learned_potentials": {"cell_angstrom": [10.5, 10.5, 30.0], "elements": "O O O O O Si Si O O O O O O O Si O O Si O O O Si Si Si Si O O Si O O O Si O Si O O O O O O O Si O O O Si O Si O O Si Si O O Si O Si O O Si Si O O O Si O Si O O Si O Si Hf Hf Hf Hf Hf O O O O Hf O O Hf O Hf Hf Hf O O O O Hf O Hf O O O O O O O O O O O O O O O Hf Hf O Hf O Hf O O O Hf O Hf O O O O Hf O Hf O Hf Hf Hf O O O O O O O O O Hf Ba V O O O O O O O Ba O O O V V O Ba O O O V Ba", "tags": "1110111100111110000111101000101100000110110110000100000100101100011000012121212121222121221112221112222122112112122122121111221111112122122122111111111111111111111111", "positions_angstrom": [[5.129, 3.458, 13.112], [2.626, 7.218, 10.366], [2.143, 4.57, 10.15], [6.349, 4.383, 5.879], [6.844, 9.081, 9.231], [2.464, 5.835, 11.13], [9.005, 8.379, 14.187], [3.817, 5.282, 11.829], [3.03, 7.819, 6.231], [0.044, 4.913, 8.609], [10.355, 0.485, 9.939], [1.473, 3.273, 13.534], [7.904, 0.329, 10.835], [8.876, 6.017, 11.303], [5.525, 3.921, 14.648], [4.617, 9.996, 6.399], [5.6, 1.878, 5.885], [1.66, 4.864, 8.666], [2.139, 3.711, 7.633], [1.097, 5.975, 12.033], [7.266, 8.069, 11.575], [6.546, 6.711, 15.288], [2.507, 8.727, 9.643], [7.954, 4.515, 6.143], [7.308, 6.468, 11.064], [3.749, 8.804, 8.58], [10.024, 2.492, 7.565], [2.183, 3.877, 6.012], [5.297, 3.204, 10.49], [4.959, 3.397, 7.958], [4.26, 4.219, 15.63], [10.026, 6.164, 12.434], [3.728, 3.622, 5.582], [8.817, 10.15, 6.279], [9.662, 0.844, 5.547], [1.021, 2.878, 5.417], [1.15, 9.013, 8.578], [6.884, 6.328, 16.834], [6.736, 6.5, 9.545], [2.187, 6.271, 8.07], [9.976, 7.652, 13.111], [5.151, 4.291, 11.694], [5.723, 0.973, 8.358], [9.299, 8.665, 10.096], [2.446, 9.671, 10.895], [6.803, 7.678, 8.43], [1.872, 5.429, 5.604], [10.202, 9.527, 9.062], [5.679, 7.827, 7.261], [6.298, 5.354, 14.47], [5.149, 3.364, 6.331], [10.038, 2.383, 5.937], [9.385, 9.998, 7.78], [8.171, 4.303, 7.758], [5.798, 0.552, 6.776], [3.44, 1.675, 9.492], [9.48, 3.697, 8.507], [8.848, 3.365, 5.397], [9.805, 5.097, 13.645], [4.233, 8.568, 7.066], [7.807, 9.223, 10.513], [9.074, 2.842, 9.89], [7.244, 10.468, 6.396], [8.555, 5.945, 5.626], [9.135, 7.288, 6.346], [9.907, 8.639, 15.499], [4.833, 2.242, 9.099], [8.223, 7.359, 7.705], [0.26, 7.228, 6.524], [1.817, 6.752, 6.559], [8.934, 8.699, 5.544], [9.187, 1.379, 10.642], [0.995, 1.313, 24.167], [5.312, 5.062, 20.507], [3.589, 3.063, 23.082], [10.161, 8.134, 20.325], [8.838, 6.563, 23.059], [4.091, 8.207, 19.158], [2.473, 4.812, 22.786], [3.596, 6.251, 20.947], [7.718, 4.814, 22.774], [2.642, 4.714, 16.584], [4.96, 3.067, 24.555], [7.402, 10.057, 24.592], [6.254, 1.311, 24.178], [4.005, 9.998, 20.99], [3.59, 6.565, 23.079], [2.864, 10.016, 19.339], [8.836, 10.063, 23.058], [2.147, 3.06, 24.603], [0.71, 10.497, 13.648], [2.41, 4.604, 18.633], [1.64, 8.518, 19.872], [6.255, 4.813, 24.175], [10.204, 3.062, 24.534], [0.999, 4.81, 24.169], [3.89, 1.351, 19.269], [6.604, 10.438, 20.317], [2.643, 2.456, 17.189], [5.0, 1.319, 22.597], [5.0, 8.313, 22.595], [7.403, 6.563, 24.59], [2.145, 6.563, 24.596], [6.41, 8.71, 18.546], [7.719, 8.312, 22.771], [10.247, 1.316, 22.577], [6.292, 3.327, 19.994], [8.858, 2.998, 21.03], [10.247, 8.317, 22.579], [9.064, 6.516, 20.932], [1.308, 0.898, 19.429], [6.256, 8.31, 24.174], [5.188, 7.265, 17.585], [7.403, 3.064, 24.592], [0.999, 8.314, 24.166], [3.017, 6.728, 17.188], [3.588, 10.066, 23.078], [4.959, 10.066, 24.55], [3.462, 10.125, 17.358], [2.144, 10.064, 24.599], [2.413, 2.766, 19.447], [4.888, 5.59, 18.614], [5.383, 1.656, 20.5], [9.379, 1.22, 15.222], [10.206, 6.564, 24.533], [4.959, 6.564, 24.555], [0.987, 3.095, 20.785], [5.61, 8.595, 20.544], [0.688, 6.253, 19.717], [2.589, 6.626, 19.284], [9.578, 1.724, 12.209], [10.124, 4.642, 20.402], [8.836, 3.064, 23.059], [9.999, 1.478, 20.358], [2.471, 1.315, 22.784], [10.247, 4.811, 22.581], [3.347, 0.713, 14.954], [2.474, 8.317, 22.786], [4.997, 4.818, 22.596], [8.8, 0.787, 18.607], [10.203, 10.069, 24.532], [7.718, 1.312, 22.78], [6.165, 1.157, 18.044], [9.716, 9.995, 17.015], [2.188, 1.504, 11.503], [0.832, 4.489, 14.39], [5.225, 7.681, 15.538], [3.843, 3.201, 20.916], [9.765, 8.7, 18.442], [6.393, 5.351, 11.76], [9.434, 10.052, 20.912], [9.853, 3.561, 18.806], [1.077, 0.132, 16.502], [6.121, 0.382, 14.871], [0.749, 3.999, 16.023], [6.296, 6.757, 20.67], [6.444, 2.785, 15.3], [7.18, 10.435, 18.408], [2.642, 0.864, 16.452], [7.664, 7.559, 14.484], [7.692, 3.538, 17.542], [8.526, 9.828, 13.552], [2.028, 5.716, 14.753], [7.678, 9.96, 16.749], [9.735, 0.68, 13.681], [2.151, 8.339, 14.728]]}, "structure_after_r2SCAN": {"cell_angstrom": [10.5, 10.5, 30.0], "elements": "O O O O O Si Si O O O O O O O Si O O Si O O O Si Si Si Si O O Si O O O Si O Si O O O O O O O Si O O O Si O Si O O Si Si O O Si O Si O O Si Si O O O Si O Si O O Si O Si Hf Hf Hf Hf Hf O O O O Hf O O Hf O Hf Hf Hf O O O O Hf O Hf O O O O O O O O O O O O O O O Hf Hf O Hf O Hf O O O Hf O Hf O O O O Hf O Hf O Hf Hf Hf O O O O O O O O O Hf Ba V O O O O O O O Ba O O O V V O Ba O O O V Ba", "tags": "1110111100111110000111101000101100000110110110000100000100101100011000012121212121222121221112221112222122112112122122121111221111112122122122111111111111111111111111", "positions_angstrom": [[5.208, 3.424, 13.02], [2.73, 7.191, 10.328], [2.156, 4.541, 10.137], [6.349, 4.383, 5.879], [6.845, 9.075, 9.238], [2.567, 5.797, 11.078], [9.19, 8.349, 14.098], [3.946, 5.272, 11.716], [3.03, 7.819, 6.231], [0.044, 4.913, 8.609], [10.363, 0.479, 9.936], [1.731, 3.472, 13.299], [7.93, 0.306, 10.829], [8.977, 5.984, 11.256], [5.737, 3.768, 14.532], [4.617, 9.996, 6.399], [5.6, 1.878, 5.885], [1.66, 4.864, 8.666], [2.139, 3.711, 7.633], [1.231, 6.026, 12.009], [7.325, 8.031, 11.561], [6.849, 6.562, 15.184], [2.51, 8.709, 9.641], [7.954, 4.515, 6.143], [7.4, 6.44, 11.035], [3.749, 8.804, 8.58], [10.024, 2.492, 7.565], [2.183, 3.877, 6.012], [5.396, 3.166, 10.434], [4.959, 3.397, 7.958], [4.507, 4.129, 15.541], [10.131, 6.175, 12.383], [3.728, 3.622, 5.582], [8.817, 10.15, 6.279], [9.662, 0.844, 5.547], [1.021, 2.878, 5.417], [1.15, 9.013, 8.578], [7.258, 6.228, 16.713], [6.764, 6.489, 9.537], [2.187, 6.271, 8.07], [10.111, 7.733, 12.893], [5.264, 4.258, 11.629], [5.723, 0.973, 8.358], [9.312, 8.643, 10.075], [2.424, 9.571, 10.977], [6.803, 7.678, 8.43], [1.872, 5.429, 5.604], [10.202, 9.527, 9.062], [5.679, 7.827, 7.261], [6.598, 5.164, 14.423], [5.149, 3.364, 6.331], [10.038, 2.383, 5.937], [9.385, 9.998, 7.78], [8.171, 4.303, 7.758], [5.798, 0.552, 6.776], [3.464, 1.671, 9.495], [9.48, 3.697, 8.507], [8.848, 3.365, 5.397], [9.984, 5.19, 13.663], [4.233, 8.568, 7.066], [7.827, 9.204, 10.51], [9.068, 2.835, 9.87], [7.244, 10.468, 6.396], [8.555, 5.945, 5.626], [9.135, 7.288, 6.346], [10.19, 8.514, 15.339], [4.86, 2.236, 9.093], [8.223, 7.359, 7.705], [0.26, 7.228, 6.524], [1.817, 6.752, 6.559], [8.934, 8.699, 5.544], [9.189, 1.382, 10.639], [1.434, 1.058, 24.124], [5.76, 4.861, 20.468], [4.029, 2.808, 23.039], [10.618, 7.851, 20.318], [9.277, 6.308, 23.016], [4.533, 7.958, 19.158], [2.912, 4.557, 22.744], [4.051, 5.998, 20.906], [8.157, 4.559, 22.731], [2.936, 4.707, 16.482], [5.4, 2.812, 24.512], [7.842, 9.802, 24.549], [6.694, 1.056, 24.135], [4.464, 9.796, 20.933], [4.03, 6.31, 23.036], [3.339, 9.767, 19.248], [9.275, 9.808, 23.015], [2.586, 2.806, 24.56], [0.803, 10.607, 13.494], [2.844, 4.402, 18.51], [2.074, 8.285, 19.755], [6.694, 4.558, 24.132], [10.644, 2.808, 24.491], [1.438, 4.555, 24.126], [4.363, 1.099, 19.131], [7.07, 10.237, 20.296], [2.977, 2.168, 17.088], [5.439, 1.064, 22.554], [5.439, 8.058, 22.552], [7.843, 6.308, 24.547], [2.584, 6.308, 24.553], [6.78, 8.563, 18.503], [8.158, 8.057, 22.728], [10.686, 1.061, 22.534], [6.672, 3.089, 20.033], [9.316, 2.677, 20.916], [10.687, 8.062, 22.536], [9.425, 6.341, 20.92], [1.792, 0.59, 19.448], [6.696, 8.055, 24.131], [5.548, 7.075, 17.52], [7.842, 2.809, 24.549], [1.438, 8.059, 24.124], [3.454, 6.557, 17.224], [4.027, 9.811, 23.035], [5.398, 9.811, 24.507], [3.836, 9.922, 17.23], [2.583, 9.809, 24.556], [2.866, 2.525, 19.273], [5.448, 5.344, 18.536], [5.764, 1.41, 20.463], [9.574, 1.333, 15.136], [10.645, 6.309, 24.49], [5.398, 6.31, 24.512], [1.18, 2.901, 20.191], [6.066, 8.372, 20.511], [1.182, 6.001, 19.956], [2.988, 6.396, 19.298], [9.584, 1.778, 12.177], [10.289, 4.5, 20.258], [9.275, 2.809, 23.016], [10.457, 1.12, 20.365], [2.911, 1.06, 22.741], [10.686, 4.556, 22.538], [3.547, 0.453, 14.782], [2.913, 8.062, 22.743], [5.437, 4.563, 22.553], [9.318, 0.498, 18.616], [10.642, 9.814, 24.489], [8.158, 1.057, 22.738], [6.647, 0.981, 18.019], [10.098, 9.622, 17.041], [2.122, 1.565, 11.432], [1.085, 4.574, 14.313], [5.555, 7.537, 15.472], [4.178, 2.904, 20.859], [10.166, 8.316, 18.414], [6.514, 5.299, 11.722], [9.849, 9.739, 20.903], [9.58, 4.418, 18.561], [1.336, -0.04, 16.443], [6.275, 0.097, 15.136], [1.114, 3.911, 15.887], [6.742, 6.541, 20.647], [6.573, 2.555, 15.13], [7.626, 10.248, 18.438], [2.921, 0.598, 16.33], [7.928, 7.398, 14.32], [7.639, 3.643, 17.408], [8.627, 9.813, 13.6], [2.26, 5.797, 14.71], [8.103, 9.738, 16.77], [9.787, 0.724, 13.645], [2.254, 8.466, 13.628]]}, "run_times": ["melt and quench of 2 cells with the learned potential PET-MAD, 64 runs (166 atoms): 2,913 to 5,235 s each on 4 vCPUs (AMD EPYC, Intel Xeon).", "r²SCAN relaxation, 128 runs (166 atoms): 122 to 1,188 s each on 16 vCPUs (AMD EPYC, Intel Xeon).", "HSE06 single point, 4 runs (166 atoms): 581 to 1,053 s each on 16 vCPUs (AMD EPYC)."]}